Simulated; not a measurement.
{"formula": "ScSiSe3", "space_group": "R-3", "property": "electric field gradients and quadrupole couplings", "method": {"name": "r²SCAN+rVV10", "program": "dft", "known_error": "In our tests on 74 crystals, 83 quadrupole couplings of various elements lay typically 10% from the measured ones, and within 25% four times in five, though small ones can be far off."}, "notes": ["The gradients are for atoms at rest. Vzz is the tensor's principal value of largest size. A coupling is the size of eQVzz/h, for the isotope's tabulated quadrupole moment Q (Stone, IAEA, INDC(NDS)-0833, 2021).", "The remaining notes are on the crystal's structure and ground state.", "The gap in r²SCAN+rVV10 is typically 20 to 30% too narrow, by our tests."], "structure": {"cell": {"a": 6.492, "c": 19.975}, "sites": [["Sc", "6c", 0, 0, 0.1664], ["Si", "6c", 0, 0, 0.4437], ["Se", "18f", -0.0004, 0.34, 0.5857]], "relaxed_in": "r²SCAN+rVV10", "starting_structure": "a guess, made by putting other elements into another crystal's structure, and relaxing or resizing it with learned potentials"}, "values": {"sites": {"Sc": {"Vzz_1e21_V_per_m2": -0.96, "asymmetry": 0.0, "Vzz_axis": "along c", "isotope": "45Sc", "quadrupole_coupling_size_MHz": 5.08, "highest_NQR_line_MHz": 1.09}, "Si": {"Vzz_1e21_V_per_m2": -3.61, "asymmetry": 0.0}, "Se": {"Vzz_1e21_V_per_m2": 23.1, "asymmetry": 0.03}}}, "ground_state": {"method": "r²SCAN+rVV10", "program": "dft", "energy_above_hull_meV_per_atom": 0, "magnetic_order": "none"}, "run_times": {"this_property": ["r²SCAN+rVV10 single point with electric field gradients (10 atoms, 196 k-points): 25 s on 4 vCPUs (Intel Xeon)."]}}